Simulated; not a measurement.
{"material": "Al0.75Sc0.25N with Mg on 6.25% of the cation sites and compensating vacancies on 2.08% of the N sites, stress-free", "series": ["Wurtzites with 3 Mg on cation sites and 1 anion vacancy, in a cell of 48 formula units, stress-free: the host changes", "Al0.75Sc0.25N with 3 X on cation sites and 1 anion vacancy, in a cell of 48 formula units, stress-free: the element X changes", "Al0.75Sc0.25N with 3n Mg on cation sites and n anion vacancies, in a cell of 48 formula units, stress-free: the number n changes"], "method": "Plane-wave PAW DFT in our DFT code, with static nuclei, in a neutral periodic cell of 48 formula units, Al33Sc12Mg3N47. Structures were searched with the learned potential PET-MAD, which also proposed the steps, and relaxed on r²SCAN+rVV10's forces at the k-point (¼, ¼, ¼). Values in r²SCAN, PBEsol and LDA are each relaxed again in that functional, on its own lattice, and HSE06's are single points on the r²SCAN+rVV10 structures. Energies, gaps and charges are taken on four k-points that include Γ, after a search for lower electronic states, which also tries spin in the main method, and in the others if the gap is narrow. A gap is between the last filled and the first empty level there, a defect's included. The smooth cutoff is centred at 570 eV, or 510 eV in HSE06. The cell's size and c/a are free, and it keeps its hexagonal shape. The cations are in one fixed quasi-random arrangement. Coordinations are Hoppe's effective ones, with their weighted bond lengths. The dopants' and vacancies' sites aren't searched again in the reversed state, so it can differ in energy. Uniform reversal is a climbing elastic band on which the columns of atoms along c are held in step. The atoms are otherwise free. A barrier is its top over the starting state. That top wasn't tested for a second unstable direction, so a lower way may lie beside it. The polarisation is half the charge that a reversal moves along c, by Berry phases. Those phases, and the images' and the reversed state's energies, are at (¼, ¼, ¼). The steepest slope is the field along c at which the band's own path would run downhill throughout. Nothing is relaxed in a field, so it only estimates the intrinsic coercive field. Real films switch by nuclei and moving walls, at lower fields. The free path holds no atoms, and its barrier depends on the cell's size. It was searched with PET-MAD, on which its way between the saddles rests. The other methods have only the saddle that is highest in the main one.", "known_errors": ["The checks against measurements give mean differences, for r²SCAN+rVV10 unless another method is named. Our marks were set beforehand. A value's is in brackets, and changes between compositions or stresses have to be within 50% of their size, with 80% going the right way.", "The polarisation, against the remanent one of AlScN, AlBN, AlYN, AlGdN, GaScN and ZnMgO films: 7% off on 15 values (mark 10%); the changes are 37% off; 6 of 6 go the right way. This met our marks.", "The steepest slope of a uniform reversal's energy against its polarisation, in stress-free cells, against alloy films' coercive fields: 4.0 times as large on 9 values (mark 50%). This missed our marks. In clamped AlScN it's 6 times. Films switch by nuclei and moving walls.", "That slope's relative changes, against those of coercive fields: the changes are 39% off; 12 of 14 go the right way. This met our marks.", "Barriers have no measured values. Other dopants weren't checked, nor the effects of vacancies.", "VASP's r²SCAN+rVV10 differs by 1% on 6 barriers (of 228 meV per formula unit on average).", "In undoped crystals, on 24 barriers (of 409 meV per formula unit on average), the differences from the RPA are 3% for r²SCAN+rVV10, 4% for r²SCAN, 8% for PBEsol, 4% for LDA and 2% for HSE06.", "The free path is searched twice, the second time harder, and the lower sound one is kept. ", "Our DFT code warns that the Berry phases' mesh is coarse, but 2×2×4 k-points changed 7 polarisations by 0.2% at most.", "Another quasi-random arrangement of the dopants changed 12 uniform barriers by 4% on average, and 19 meV per formula unit at most."], "starting_state": {"r²SCAN+rVV10": {"a_A": 3.247, "c_A": 4.991, "c_over_a": 1.537, "mean_u": 0.3983, "least_and_most_buckling_of_a_column_A": [-0.08, 0.63], "volume_per_cation_site_A3": 22.79, "by_element": {"Al": {"coordination": 3.9, "bond_A": 1.898, "bader_charge_e": 2.49}, "Sc": {"coordination": 3.9, "bond_A": 2.076, "bader_charge_e": 1.88}, "Mg": {"coordination": 3.6, "bond_A": 2.046, "bader_charge_e": 1.68}, "N": {"coordination": 3.8, "bond_A": 1.934, "bader_charge_e": -2.34}}}, "gap_eV": {"r²SCAN+rVV10": 1.71, "HSE06": 2.38}}, "uniform_reversal": {"by the layered hexagonal structure": {"motion": "Each buckled layer flattens, and buckles the other way.", "barrier_meV_per_formula_unit": {"r²SCAN+rVV10": 90.4, "r²SCAN": 99.3, "PBEsol": 63.0, "LDA": 57.3, "HSE06": 90.4}, "polarisation_uC_per_cm2": {"r²SCAN+rVV10": 107.7, "r²SCAN": 108.5, "PBEsol": 106.3, "LDA": 106.7}, "steepest_slope_as_a_field_there_and_back_MV_per_cm": {"r²SCAN+rVV10": [15.6, 12.3], "r²SCAN": [16.9, 13.6], "PBEsol": [11.7, 9.1], "LDA": [11.3, 8.4]}, "reversed_state's_energy_meV_per_formula_unit": {"r²SCAN+rVV10": 9.1, "r²SCAN": 9.5, "PBEsol": 8.0, "LDA": 8.1}, "r²SCAN+rVV10": {"anions'_mean_travel_against_the_cations_A": 1.034, "effective_charge_of_an_anion_over_that_travel_e": -3.03, "images": {"charge_switched_uC_per_cm2": [0.0, 6.9, 15.9, 27.8, 45.2, 68.8, 106.8, 143.1, 167.0, 185.4, 198.8, 208.4, 215.5], "energy_meV_per_formula_unit": [0.0, 6.9, 25.3, 51.1, 78.0, 89.9, 79.5, 84.2, 74.9, 53.5, 31.3, 15.1, 9.1], "largest_force_left_eV_per_A": 0.05}}, "top": {"r²SCAN+rVV10": {"a_A": 3.382, "c_A": 4.391, "c_over_a": 1.299, "mean_u": 0.4669, "least_and_most_buckling_of_a_column_A": [-0.13, 0.19], "volume_per_cation_site_A3": 21.75, "by_element": {"Al": {"coordination": 4.1, "bond_A": 1.936, "bader_charge_e": 2.5}, "Sc": {"coordination": 4.5, "bond_A": 2.099, "bader_charge_e": 1.88}, "Mg": {"coordination": 4.0, "bond_A": 2.05, "bader_charge_e": 1.69}, "N": {"coordination": 4.2, "bond_A": 1.974, "bader_charge_e": -2.35}}}, "gap_eV": {"r²SCAN+rVV10": 0.84, "HSE06": 1.44}}}}, "lowest_free_path_found": {"search": "PET-MAD relaxed 10 paths, towards 1 reversed state. The one that was kept, by its r²SCAN+rVV10 top, began as the route by the layered hexagonal structure, taken by single columns. It has 19 high summits in PET-MAD, of which r²SCAN+rVV10 refined 1.", "barrier_meV_per_formula_unit": {"r²SCAN+rVV10": 65.4, "r²SCAN": 63.9, "PBEsol": 60.1, "LDA": 59.2, "HSE06": 63.5}, "r²SCAN+rVV10": {"barrier_eV_per_cell": 3.14, "barrier_over_the_lowest_uniform_one": 0.72, "columns_at_the_top": {"under a fifth of the way": 8, "on their way": 3, "over four fifths of the way": 13}}, "top": {"r²SCAN+rVV10": {"a_A": 3.272, "c_A": 4.944, "c_over_a": 1.511, "mean_u": 0.5238, "least_and_most_buckling_of_a_column_A": [-0.61, 0.61], "volume_per_cation_site_A3": 22.92, "by_element": {"Al": {"coordination": 3.9, "bond_A": 1.896, "bader_charge_e": 2.49}, "Sc": {"coordination": 3.9, "bond_A": 2.076, "bader_charge_e": 1.88}, "Mg": {"coordination": 3.5, "bond_A": 2.044, "bader_charge_e": 1.68}, "N": {"coordination": 3.8, "bond_A": 1.932, "bader_charge_e": -2.34}}}, "gap_eV": {"r²SCAN+rVV10": 1.38, "HSE06": 2.0}}}, "changes": {"from": "AlN with Sc on 25% of the cation sites, stress-free", "the barrier to uniform reversal by the layered hexagonal structure, in meV per formula unit": {"r²SCAN+rVV10": -27.0, "r²SCAN": -27.5, "PBEsol": -22.4, "LDA": -22.5, "HSE06": -24.9, "methods_agree_on_the_sign": "yes"}, "the barrier on the lowest free path found, in meV per formula unit": {"r²SCAN+rVV10": -9.8, "r²SCAN": -9.3, "PBEsol": -11.3, "LDA": -14.2, "HSE06": -8.8, "methods_agree_on_the_sign": "yes"}, "the polarisation that reverses by the layered hexagonal structure, in μC/cm²": {"r²SCAN+rVV10": -9.2, "r²SCAN": -8.8, "PBEsol": -9.3, "LDA": -9.9, "methods_agree_on_the_sign": "yes"}}, "r²SCAN+rVV10_structure_at_the_top_by_the_layered_hexagonal_structure": {"cell_A": [[10.146, 0.0, 0.0], [0.0, 11.715, 0.0], [0.0, 0.0, 8.783]], "fractional_positions": {"Al": "0.9970 0.0034 0.9866; 0.1574 0.2515 0.9871; 0.9988 0.1623 0.2336; 0.1620 0.4102 0.2264; 0.9964 0.0027 0.4824; 0.1528 0.2528 0.4802; 0.9955 0.1629 0.7347; 0.1594 0.4159 0.7405; 0.9991 0.4997 0.9786; 0.1596 0.9202 0.2383; 0.9983 0.5023 0.4901; 0.1576 0.7531 0.4864; 0.9950 0.6679 0.7302; 0.1584 0.9197 0.7312; 0.3287 0.1727 0.2402; 0.5014 0.4093 0.2397; 0.5072 0.2455 0.4849; 0.3339 0.4929 0.9897; 0.5001 0.7480 0.9796; 0.5029 0.9208 0.2377; 0.5002 0.7510 0.4895; 0.4994 0.9181 0.7320; 0.8365 0.2454 0.9807; 0.6691 0.1603 0.2393; 0.6704 0.9968 0.4883; 0.8325 0.2423 0.4881; 0.6726 0.1596 0.7313; 0.8383 0.7529 0.9916; 0.8357 0.9218 0.2422; 0.6727 0.4964 0.4440; 0.8412 0.7533 0.4787; 0.6746 0.7032 0.7348; 0.8412 0.9191 0.7270", "Sc": "0.1557 0.7527 0.9801; 0.3284 0.0016 0.9838; 0.5039 0.2507 0.9846; 0.3316 0.9982 0.4786; 0.3233 0.1734 0.7249; 0.5039 0.4157 0.7256; 0.3312 0.6688 0.2306; 0.3249 0.4909 0.4719; 0.3289 0.6650 0.7300; 0.6726 0.9932 0.9783; 0.8417 0.4075 0.2279; 0.6669 0.6732 0.2355", "Mg": "0.0004 0.6656 0.2366; 0.8608 0.3996 0.7329; 0.6744 0.5029 0.9926", "N": "0.9983 0.0014 0.2180; 0.1611 0.2465 0.2160; 0.9975 0.1641 0.4612; 0.1476 0.4108 0.4576; 0.9999 0.0035 0.7112; 0.1434 0.2575 0.7124; 0.9984 0.1654 0.9677; 0.1660 0.4156 0.9692; 0.0100 0.4955 0.2089; 0.1657 0.7632 0.2174; 0.9988 0.6652 0.4752; 0.1518 0.9146 0.4663; 0.0124 0.5081 0.7175; 0.1539 0.7579 0.7142; 0.9832 0.6603 0.9564; 0.1523 0.9259 0.9612; 0.3327 0.0048 0.2239; 0.5028 0.2459 0.2268; 0.3286 0.1826 0.4659; 0.5173 0.4108 0.4714; 0.3305 0.9925 0.7156; 0.5128 0.2426 0.7101; 0.3200 0.1774 0.9669; 0.5001 0.4244 0.9606; 0.3348 0.4813 0.2175; 0.5002 0.7631 0.2140; 0.3310 0.6750 0.4708; 0.5122 0.9114 0.4670; 0.3239 0.4855 0.7129; 0.5060 0.7573 0.7131; 0.3414 0.6572 0.9684; 0.4973 0.9059 0.9607; 0.6678 0.9986 0.2216; 0.8330 0.2332 0.2177; 0.6673 0.1603 0.4667; 0.8308 0.4153 0.4770; 0.6685 0.9954 0.7128; 0.8331 0.2315 0.7097; 0.6788 0.1667 0.9629; 0.8410 0.4078 0.9617; 0.6585 0.4955 0.2327; 0.8336 0.7638 0.2238; 0.6676 0.6591 0.4866; 0.8349 0.9196 0.4690; 0.8393 0.7591 0.7044; 0.6711 0.6767 0.9487; 0.8489 0.9106 0.9602"}}, "run_times": ["one route's r²SCAN+rVV10 relaxations and elastic bands in our DFT code, with starts and steps from PET-MAD (95 atoms): 1,269 s on 8 vCPUs (Intel Xeon).", "a search for paths with PET-MAD, and its r²SCAN+rVV10 saddles in our DFT code, 2 runs (95 atoms): 2,252 to 4,043 s each on 16 vCPUs (AMD EPYC).", "r²SCAN+rVV10 single points in our DFT code, with a search for lower electronic states and Bader charges (95 atoms): 1,485 s on 8 vCPUs (Intel Xeon).", "the phases, bands and saddle relaxed again in r²SCAN, in our DFT code, with steps from PET-MAD (95 atoms): 427 s on 8 vCPUs (AMD EPYC).", "r²SCAN single points in our DFT code, with a search for lower electronic states (95 atoms): 360 s on 8 vCPUs (Intel Xeon).", "the phases, bands and saddle relaxed again in PBEsol, in our DFT code, with steps from PET-MAD (95 atoms): 910 s on 8 vCPUs (Intel Xeon).", "PBEsol single points in our DFT code, with a search for lower electronic states (95 atoms): 254 s on 8 vCPUs (AMD EPYC).", "the phases, bands and saddle relaxed again in LDA, in our DFT code, with steps from PET-MAD (95 atoms): 2,557 s on 8 vCPUs (Intel Xeon).", "LDA single points in our DFT code, with a search for lower electronic states (95 atoms): 512 s on 8 vCPUs (AMD EPYC 9755).", "HSE06 single points in our DFT code, with a search for lower electronic states (95 atoms): 4,866 s on 16 vCPUs (Intel Xeon).", "r²SCAN+rVV10 single points in our DFT code, with a search for lower electronic states and Berry phases (95 atoms): 429 s on 8 vCPUs (AMD EPYC).", "r²SCAN single points in our DFT code, with a search for lower electronic states and Berry phases (95 atoms): 742 s on 8 vCPUs (AMD EPYC 9755).", "PBEsol single points in our DFT code, with a search for lower electronic states and Berry phases (95 atoms): 391 s on 8 vCPUs (Intel Xeon).", "LDA single points in our DFT code, with a search for lower electronic states and Berry phases (95 atoms): 71 s on 8 vCPUs (AMD EPYC)."]}